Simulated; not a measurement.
{"formula": "MgZr5Zn6", "space_group": "Immm", "property": "electric field gradients and quadrupole couplings", "method": {"name": "r²SCAN", "program": "dft", "known_error": "In our tests on 74 crystals, 83 quadrupole couplings of various elements lay typically 10% from the measured ones, and within 25% four times in five, though small ones can be far off."}, "notes": ["The gradients are for atoms at rest. Vzz is the tensor's principal value of largest size. A coupling is the size of eQVzz/h, for the isotope's tabulated quadrupole moment Q (Stone, IAEA, INDC(NDS)-0833, 2021). A site's number counts its element's sites in the structure's order."], "caution": "Some of these results are doubtful; see the notes after them.", "structure": {"cell": {"a": 4.63, "b": 6.687, "c": 14.059}, "sites": [["Mg", "2a", 0, 0, 0], ["Zr", "2d", 0.5, 0, 0.5], ["Zr", "4i", 0, 0, 0.333], ["Zr", "4j", 0.5, 0, 0.1639], ["Zn", "4h", 0, 0.2577, 0.5], ["Zn", "8l", 0, 0.2455, 0.1651]], "relaxed_in": "r²SCAN", "starting_structure": "a calculated one from the Alexandria database"}, "values": {"sites": {"Mg": {"Vzz_1e21_V_per_m2": -0.51, "asymmetry": 0.37, "isotope": "25Mg", "quadrupole_coupling_size_MHz": 2.46, "highest_NQR_line_MHz": 0.719}, "Zr1": {"Vzz_1e21_V_per_m2": 7.01, "asymmetry": 0.8, "isotope": "91Zr", "quadrupole_coupling_size_MHz": 29.8, "highest_NQR_line_MHz": 8.16}, "Zr2": {"Vzz_1e21_V_per_m2": 2.27, "asymmetry": 0.12, "isotope": "91Zr", "quadrupole_coupling_size_MHz": 9.65, "highest_NQR_line_MHz": 2.89}, "Zr3": {"Vzz_1e21_V_per_m2": -4.01, "asymmetry": 0.53, "isotope": "91Zr", "quadrupole_coupling_size_MHz": 17.1, "highest_NQR_line_MHz": 4.87}, "Zn1": {"Vzz_1e21_V_per_m2": 2.32, "asymmetry": 0.73, "Vzz_axis": "along a", "isotope": "67Zn", "quadrupole_coupling_size_MHz": 6.85, "highest_NQR_line_MHz": 1.89}, "Zn2": {"Vzz_1e21_V_per_m2": 1.76, "asymmetry": 0.28, "Vzz_axis": "along its bonds to Mg and Zr", "isotope": "67Zn", "quadrupole_coupling_size_MHz": 5.18, "highest_NQR_line_MHz": 1.53}}}, "ground_state": {"method": "r²SCAN", "program": "dft", "energy_above_hull_meV_per_atom": 29, "magnetic_order": "none"}, "notes_on_the_results": {"notes": ["At Mg, Zr1, Zr2 and Zr3, a coarser mesh of k-points may change the gradient by up to a quarter, or by 0.04 × 10²¹ V/m² where it is small."]}, "run_times": {"this_property": ["r²SCAN single point with electric field gradients, 2 runs (12 atoms): 11 s (432 k-points) and 19 s (960 k-points) on 16 vCPUs (AMD EPYC)."]}}